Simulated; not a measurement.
{"formula": "YSbS", "space_group": "P4/nmm", "property": "band gap", "method": {"name": "HSE06, without phonons or spin–orbit coupling, but for the values that name the coupling", "program": "dft", "known_error": "In our tests HSE06 closed several narrow gaps, of up to 0.3 eV, and an optical one of 0.75 eV. A zero can also be false where the real crystal has a lower symmetry."}, "notes": ["The calculation keeps the crystal's symmetry, so it could miss a gap that needs orbitals or charges to order, or atoms to pair."], "values": {"band_gap_eV": 0.0, "band_gap_with_spin_orbit_eV": 0.0}, "structure": {"origin_choice": 2, "cell": {"a": 4.07, "c": 8.654}, "sites": [["Y", "2c", 0.25, 0.25, 0.3076], ["Sb", "2a", 0.75, 0.25, 0], ["S", "2c", 0.25, 0.25, 0.6251]], "relaxed_in": "r²SCAN", "starting_structure": "a calculated one from the Alexandria database"}, "ground_state": {"method": "r²SCAN", "program": "dft", "energy_above_hull_meV_per_atom": 47, "band_gap_eV": 0.0, "band_gap_with_spin_orbit_eV": 0.0, "magnetic_order": "none"}, "notes_on_the_results": {"notes": ["The valence and conduction bands overlap, by at least 0.29 eV.", "When HSE06 is made self-consistent with spin–orbit coupling, any gap is still under 0.05 eV."]}, "run_times": {"this_property": ["HSE06 single point with band energies (6 atoms, 128 k-points, bands at 7 k-points): 10 s on 16 vCPUs (AMD EPYC).", "HSE06+SOC single point with band energies (6 atoms, 128 k-points, bands at 3 k-points): 2.8 min on 16 vCPUs (Intel Xeon).", "Together these used 47 vCPU-minutes."]}}